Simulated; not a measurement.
{"material": "amorphous Nb₀.₇Ti₀.₃O₂.₃₅ on InGaAs₂", "family": "amorphous insulators on silicon, germanium and other cubic channels", "design": {"channel": "InGaAs2", "host": "Nb", "guest": "Ti", "share": 0.3, "nitrogen": 0}, "what": "one cell of amorphous Nb₀.₇Ti₀.₃O₂.₃₅", "formula": "Nb22Ti9O73", "method": "Quenched from the melt with the learned potential PET-MAD, which also gave the vibrations, and relaxed with its cell in r²SCAN (our DFT code). The gap with vibrations is from one snapshot, so its difference from the gap at rest is noisy. A gap is at Γ. It passes over one filled level for every 20 anions, and up to as many empty ones that are spread over fewer than ten atoms. The optical permittivity is from r²SCAN in VASP.", "check_against_measurements": {"summary": "This method failed its check, against internal photoemission from one group on 12 channels and photoemission from seven groups on silicon. Between channels, a change in the insulator's conduction edge over the channel's valence edge was 0.68 eV off (root mean square), where 0.5 was allowed and predicting no change gives 0.70. A change of insulator was 0.69 eV off for electrons, against 0.64, and 0.87 for holes, against 0.92. Without silica, both were about twice as far off as predicting no change. Against internal photoemission, the conduction edges of insulators other than silica lay 0.5 eV too low on silicon, on average, and 0.5 eV too high on germanium. Barriers for holes were 0.7 eV too high on average, and Al₂O₃'s and HfO₂'s on silicon 0.9 to 2.3 eV too high. Nine of the alloy channels weren't compared, SiGe among them. The channel's gap, which the barrier for electrons subtracts, is unchecked, as are the density, the permittivity and the bonds.", "properties": {}}, "caveats": ["By our own rule, a cell is partly crystallised if its cations' strongest Bragg peak is over half a perfect crystal's. Glassy ones have 0.15 to 0.4 of it, and some lie between.", "The hybrid's gaps of these glasses can miss those of real films by about 2 eV either way. Silica's is 9.9 eV against a measured 8.9 (Afanas'ev and Stesmans, 2000)."], "quench_ps": 14.4, "partly_crystallised": false, "density_g_cm3": 3.311, "optical_permittivity_zz": 3.84, "gap_ev": {"r2scan": 3.373, "hse06": 4.429, "dielectric_dependent_pbe0": 5.286, "dielectric_dependent_pbe0_with_vibrations": 5.001}, "cations": {"Nb": {"anions_around": 5.318, "median_bond_angstrom": 1.937}, "Ti": {"anions_around": 5.111, "median_bond_angstrom": 1.889}}, "largest_force_left_ev_angstrom": 0.019, "structure_from_learned_potential": {"lattice_angstrom": [[12.201, 0.0, 0.0], [0.0, 12.201, 0.0], [0.0, 0.0, 12.201]], "sites_fractional": [["Nb", 0.9293, 0.098, 0.0911], ["Nb", 0.8334, 0.3402, 0.2204], ["O", 0.4017, 0.6075, 0.2099], ["O", 0.1924, 0.783, 0.5208], ["O", 0.2861, 0.4108, 0.3991], ["O", 0.0549, 0.1929, 0.0542], ["O", 0.3994, 0.8326, 0.4761], ["Ti", 0.2934, 0.8733, 0.6272], ["O", 0.0228, 0.9846, 0.14], ["O", 0.8228, 0.5809, 0.5041], ["Nb", 0.4441, 0.7884, 0.2113], ["O", 0.9652, 0.586, 0.258], ["O", 0.9021, 0.1882, 0.2112], ["O", 0.2902, 0.4839, 0.7952], ["Nb", 0.7342, 0.1906, 0.6895], ["Nb", 0.7001, 0.1478, 0.3959], ["O", 0.7725, 0.7897, 0.6593], ["O", 0.5724, 0.1475, 0.6455], ["O", 0.9137, 0.0947, 0.9273], ["O", 0.9351, 0.9003, 0.5178], ["O", 0.8584, 0.4194, 0.3449], ["Nb", 0.1415, 0.8968, 0.1825], ["Ti", 0.5576, 0.7989, 0.4617], ["O", 0.7292, 0.3395, 0.7049], ["Ti", 0.1515, 0.3589, 0.3841], ["O", 0.361, 0.1258, 0.516], ["O", 0.8807, 0.7608, 0.8726], ["Ti", 0.719, 0.6451, 0.589], ["O", 0.7929, 0.0187, 0.0861], ["O", 0.4078, 0.3807, 0.2043], ["O", 0.477, 0.9391, 0.1902], ["O", 0.2255, 0.8681, 0.7649], ["O", 0.4073, 0.4874, 0.0103], ["O", 0.631, 0.5035, 0.5898], ["Nb", 0.995, 0.0859, 0.7929], ["O", 0.5927, 0.9343, 0.5183], ["Nb", 0.3896, 0.3355, 0.0467], ["Ti", 0.4963, 0.5393, 0.5298], ["O", 0.7487, 0.5902, 0.7269], ["O", 0.3583, 0.9911, 0.9444], ["O", 0.3866, 0.1792, 0.1107], ["O", 0.6997, 0.4392, 0.8998], ["Ti", 0.2967, 0.7353, 0.4182], ["Nb", 0.1174, 0.6062, 0.2153], ["O", 0.3348, 0.6728, 0.9009], ["O", 0.9976, 0.6995, 0.4375], ["O", 0.5539, 0.7598, 0.3147], ["Nb", 0.1034, 0.3086, 0.1431], ["O", 0.7166, 0.7767, 0.4685], ["O", 0.9608, 0.379, 0.1353], ["O", 0.3492, 0.7231, 0.6701], ["O", 0.9584, 0.9458, 0.7513], ["O", 0.1086, 0.1463, 0.7036], ["Nb", 0.2164, 0.149, 0.5864], ["O", 0.3026, 0.2528, 0.6732], ["Nb", 0.3717, 0.3567, 0.7598], ["Ti", 0.6831, 0.3441, 0.0144], ["O", 0.7482, 0.2101, 0.5223], ["O", 0.7317, 0.4173, 0.1359], ["O", 0.1953, 0.6363, 0.3373], ["Nb", 0.7014, 0.0683, 0.9673], ["O", 0.727, 0.939, 0.881], ["O", 0.3594, 0.2889, 0.8972], ["Nb", 0.4918, 0.0593, 0.5587], ["O", 0.0828, 0.755, 0.1775], ["O", 0.3037, 0.8051, 0.2736], ["O", 0.1484, 0.2397, 0.4885], ["O", 0.5168, 0.4605, 0.3965], ["O", 0.4102, 0.961, 0.6541], ["Nb", 0.9403, 0.5508, 0.4074], ["Ti", 0.0556, 0.8308, 0.4601], ["Nb", 0.395, 0.4851, 0.311], ["O", 0.5599, 0.6835, 0.5585], ["O", 0.7603, 0.2183, 0.0255], ["O", 0.2291, 0.3454, 0.0661], ["O", 0.7144, 0.2463, 0.2819], ["O", 0.5616, 0.0538, 0.0197], ["O", 0.5299, 0.5835, 0.7889], ["O", 0.135, 0.4452, 0.2457], ["O", 0.1048, 0.8995, 0.3367], ["O", 0.2666, 0.99, 0.1518], ["O", 0.0505, 0.4575, 0.4544], ["Nb", 0.8271, 0.8594, 0.7901], ["Nb", 0.4071, 0.0355, 0.0863], ["Nb", 0.3804, 0.6137, 0.7675], ["O", 0.3852, 0.6171, 0.4354], ["O", 0.4397, 0.7481, 0.0666], ["O", 0.5222, 0.3652, 0.7572], ["O", 0.2036, 0.9913, 0.5747], ["O", 0.1227, 0.0408, 0.8922], ["O", 0.8868, 0.1721, 0.7198], ["O", 0.6878, 0.1519, 0.8319], ["Nb", 0.6512, 0.4737, 0.7587], ["Nb", 0.7797, 0.9139, 0.5264], ["O", 0.5432, 0.3085, 0.0279], ["O", 0.7619, 0.0092, 0.6413], ["Nb", 0.2212, 0.9302, 0.9038], ["O", 0.1347, 0.2454, 0.2775], ["Ti", 0.3502, 0.6186, 0.0445], ["O", 0.1769, 0.8478, 0.0196], ["O", 0.7714, 0.0095, 0.3983], ["O", 0.5547, 0.1192, 0.4154], ["O", 0.4044, 0.4908, 0.6296], ["O", 0.2099, 0.5954, 0.0885]]}, "structure_after_r2scan": {"lattice_angstrom": [[12.309, 0.111, 0.137], [0.111, 11.924, 0.274], [0.137, 0.274, 12.455]], "sites_fractional": [["Nb", 0.9453, 0.0889, 0.0832], ["Nb", 0.8362, 0.3386, 0.2134], ["O", 0.3898, 0.6456, 0.2018], ["O", 0.1945, 0.7771, 0.5274], ["O", 0.2822, 0.4107, 0.4031], ["O", 0.0717, 0.1867, 0.0731], ["O", 0.3986, 0.841, 0.4819], ["Ti", 0.307, 0.8708, 0.633], ["O", 0.0292, 0.975, 0.1501], ["O", 0.8266, 0.575, 0.5052], ["Nb", 0.4457, 0.8142, 0.2088], ["O", 0.9614, 0.5794, 0.258], ["O", 0.8875, 0.1799, 0.186], ["O", 0.2815, 0.5075, 0.7737], ["Nb", 0.7628, 0.1639, 0.6825], ["Nb", 0.704, 0.1494, 0.4007], ["O", 0.7584, 0.7809, 0.6541], ["O", 0.5937, 0.1315, 0.6522], ["O", 0.9434, 0.1188, 0.9261], ["O", 0.9325, 0.8743, 0.518], ["O", 0.8528, 0.4111, 0.3413], ["Nb", 0.1598, 0.9024, 0.1985], ["Ti", 0.555, 0.8008, 0.4592], ["O", 0.7487, 0.3251, 0.6961], ["Ti", 0.1547, 0.3481, 0.388], ["O", 0.3762, 0.1497, 0.5487], ["O", 0.849, 0.7234, 0.8629], ["Ti", 0.71, 0.6338, 0.5823], ["O", 0.8045, 0.0159, 0.0596], ["O", 0.371, 0.4253, 0.1928], ["O", 0.4611, 0.9723, 0.1929], ["O", 0.2385, 0.8819, 0.7656], ["O", 0.379, 0.5449, 0.9875], ["O", 0.6277, 0.4881, 0.5721], ["Nb", 0.0099, 0.0561, 0.8057], ["O", 0.5967, 0.9289, 0.5231], ["Nb", 0.379, 0.383, 0.0327], ["Ti", 0.4951, 0.53, 0.5117], ["O", 0.7247, 0.5765, 0.7176], ["O", 0.3378, 0.0045, 0.941], ["O", 0.3854, 0.2059, 0.0824], ["O", 0.6766, 0.423, 0.885], ["Ti", 0.297, 0.7503, 0.4199], ["Nb", 0.1133, 0.611, 0.2288], ["O", 0.3123, 0.7328, 0.9073], ["O", 0.017, 0.6786, 0.4234], ["O", 0.5521, 0.7811, 0.3119], ["Nb", 0.1163, 0.3077, 0.1524], ["O", 0.7151, 0.7701, 0.4615], ["O", 0.9723, 0.3721, 0.1447], ["O", 0.3579, 0.7205, 0.6849], ["O", 0.9459, 0.9217, 0.7708], ["O", 0.1296, 0.1153, 0.7307], ["Nb", 0.2279, 0.1484, 0.6042], ["O", 0.2896, 0.263, 0.7007], ["Nb", 0.3772, 0.3772, 0.7341], ["Ti", 0.6666, 0.3547, 0.0166], ["O", 0.7623, 0.2053, 0.5197], ["O", 0.7515, 0.4201, 0.1181], ["O", 0.221, 0.6258, 0.3324], ["Nb", 0.6927, 0.0567, 0.9622], ["O", 0.7158, 0.9196, 0.8827], ["O", 0.3829, 0.3442, 0.8906], ["Nb", 0.5032, 0.0612, 0.5707], ["O", 0.0833, 0.762, 0.1981], ["O", 0.3042, 0.8313, 0.2803], ["O", 0.1534, 0.2324, 0.5048], ["O", 0.4993, 0.4728, 0.3747], ["O", 0.4234, 0.9541, 0.6613], ["Nb", 0.9335, 0.5325, 0.4047], ["Ti", 0.0578, 0.8116, 0.4617], ["Nb", 0.3668, 0.5117, 0.3082], ["O", 0.5564, 0.6767, 0.5516], ["O", 0.7074, 0.2119, 0.0143], ["O", 0.2234, 0.3622, 0.0571], ["O", 0.7182, 0.2467, 0.2819], ["O", 0.5487, 0.0447, 0.0063], ["O", 0.5011, 0.5487, 0.7804], ["O", 0.1344, 0.4401, 0.254], ["O", 0.1138, 0.8968, 0.3501], ["O", 0.2571, 0.0173, 0.1489], ["O", 0.0423, 0.4376, 0.4543], ["Nb", 0.8103, 0.8397, 0.7887], ["Nb", 0.3973, 0.0578, 0.0733], ["Nb", 0.3719, 0.6238, 0.8022], ["O", 0.3895, 0.6324, 0.436], ["O", 0.4485, 0.7869, 0.0658], ["O", 0.5265, 0.3377, 0.7261], ["O", 0.2242, 0.9955, 0.5735], ["O", 0.1044, 0.9654, 0.9169], ["O", 0.9097, 0.1449, 0.7122], ["O", 0.7132, 0.132, 0.8231], ["Nb", 0.6495, 0.4365, 0.7372], ["Nb", 0.7803, 0.8984, 0.5244], ["O", 0.5297, 0.3677, 0.0617], ["O", 0.7718, 0.9985, 0.6376], ["Nb", 0.238, 0.8938, 0.9158], ["O", 0.1486, 0.2355, 0.2852], ["Ti", 0.3251, 0.6713, 0.0572], ["O", 0.2303, 0.8241, 0.0654], ["O", 0.7721, 0.0058, 0.4015], ["O", 0.5594, 0.1264, 0.4277], ["O", 0.3992, 0.4573, 0.5945], ["O", 0.1969, 0.6023, 0.1008]]}, "run_times": ["r²SCAN and HSE06 on the channel's crystal in our DFT code (8 atoms): 279 s on 16 vCPUs (AMD EPYC).", "melt, quench and vibrations of the glass with PET-MAD, 6 runs (104 atoms): 1,770 to 3,631 s each on 4 vCPUs (AMD EPYC).", "r²SCAN relaxation of the glass in our DFT code, 6 runs (104 atoms): 393 to 1,127 s each on 16 vCPUs (AMD EPYC, Intel Xeon).", "levels of the glass in our DFT code, once with HSE06 and twice with dielectric-dependent PBE0, 6 runs (104 atoms): 400 to 1,163 s each on 16 vCPUs (AMD EPYC, Intel Xeon).", "melt and quench of the insulator on the channel with PET-MAD, 10 runs (234 atoms): 560 to 1,214 s each on 16 vCPUs (AMD EPYC, Intel Xeon).", "r²SCAN relaxation of the stack in our DFT code, 10 runs (234 atoms): 339 to 1,040 s each on 16 vCPUs (AMD EPYC, Intel Xeon)."]}